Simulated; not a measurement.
{"formula": "CsAgMnCl4", "space_group": "P2_1/m", "property": "relaxed structure and formation energy", "method": {"name": "r²SCAN+U+rVV10 (U = 1.7 eV on Mn)", "program": "dft", "known_error": "On oxides and halides with a U in our tests, it missed measured formation enthalpies by 0.03 eV per atom and volumes by 2% on average. Its competing phases and elements may have used any of our builds. Put on one zero, their energies agreed within 0.13 meV per atom in nine of ten, but about one magnetic run in fifty ended in another state."}, "notes": ["A learned potential took the relaxation's first steps, and DFT finished it. No distortion of lower symmetry was looked for, except any that an order of spins or orbitals brings, so the crystal may be unstable against one.", "The hull is built from a list of measured and predicted phases of these elements, in the same method. Most of those were relaxed by a learned potential and then loosely by DFT, which in a few left the potential's cell as it was.", "The energies of the metals with a U, and of O₂, F₂ and Cl₂, each have a shift that is fitted to measured formation enthalpies.", "A label such as Cl1 counts that element's sites, in the structure's order.", "The formation energy is relative to bcc Cs, fcc Ag, Mn's fitted energy and Cl₂'s fitted energy.", "Our list of phases has no other structure of this formula, so none was compared.", "In our tests on five chlorides and bromides, the gap in r²SCAN with a U was up to 1.5 eV too narrow.", "r²SCAN+U+rVV10 can choose the wrong magnetic order, or give one to a crystal that really has none."], "values": {"formation_energy_eV_per_atom": -1.514, "energy_above_hull_meV_per_atom": 78, "band_gap_eV": 3.49, "gap_is_direct": true, "least_direct_gap_eV": 3.49, "density_g_per_cm3": 3.71, "volume_Å3_per_atom": 28.01, "magnetic_order": "antiferromagnetic", "kind_of_order_is_decided_in_this_method": true, "net_moment_μB_per_formula_unit": 0.0, "dimensions_of_bonding": 3, "is_polar": false, "nearest_neighbours_Å": {"Mn–Cl": 2.33, "Ag–Cl": 2.56, "Cs–Cl": 3.33}, "neighbours": {"Cs": "9 Cl at 3.33 to 3.74 Å [2 more Cl at 4.40 Å]", "Ag": "5 Cl (1 at 2.56, 2 at 2.72 and 2 at 2.78 Å) and 1 Mn at 3.08 Å", "Mn": "4 Cl (1 at 2.33, 1 at 2.35 and 2 at 2.40 Å) and 1 Ag at 3.08 Å [MnCl₄ tetrahedron, angles 95 to 118°]", "Cl1": "1 Mn at 2.33 Å, 1 Ag at 2.56 Å (Mn–Cl–Ag 101°) and 1 Cs at 3.33 Å", "Cl2": "1 Mn at 2.35 Å and 4 Cs (1 at 3.49, 1 at 3.54 and 2 at 3.60 Å)", "Cl3": "1 Mn at 2.40 Å, 2 Ag at 2.72 and 2.78 Å and 2 Cs at 3.67 and 3.74 Å"}, "shortest_distances_of_other_pairs_Å": {"Cs–Mn": 3.93, "Ag–Ag": 3.96}, "lowest_mixture_of_other_formulas": [{"formula": "CsMnCl3", "space_group": "R-3m", "share_of_atoms": 0.714, "formation_energy_eV_per_atom": -1.982, "structure_is_from": "the Materials Project"}, {"formula": "AgCl", "space_group": "Fm-3m", "share_of_atoms": 0.286, "formation_energy_eV_per_atom": -0.617, "structure_is_from": "the Materials Project"}], "energy_above_that_mixture_meV_per_atom": 78}, "structure": {"cell": {"a": 6.171, "b": 7.1, "c": 9.223, "beta": 103.97}, "sites": [["Cs", "2e", 0.2686, 0.25, 0.4209], ["Ag", "2e", 0.633, 0.25, 0.983], ["Mn", "2e", 0.1361, 0.25, 0.8171], ["Cl", "2e", 0.0602, 0.25, 0.0528], ["Cl", "2e", 0.8315, 0.25, 0.608], ["Cl", "4f", 0.3843, -0.0001, 0.7884]], "relaxed_in": "r²SCAN+U+rVV10 (U = 1.7 eV on Mn)", "before_relaxation": {"source": "a calculated one from the Alexandria database", "space_group": "P2_1/m", "cell": {"a": 6.284, "b": 7.472, "c": 9.574, "beta": 106.53}, "sites": [["Cs", "2e", 0.2476, 0.25, 0.4015], ["Ag", "2e", 0.6225, 0.25, 0.9928], ["Mn", "2e", 0.1354, 0.25, 0.8087], ["Cl", "2e", 0.046, 0.25, 0.0282], ["Cl", "2e", 0.8346, 0.25, 0.5984], ["Cl", "4f", 0.3727, 0.0056, 0.7933]]}}, "notes_on_the_results": {"notes": ["Through its 5 Cl, Ag shares edges with 2 Ag and 1 Mn, and corners with 3 Mn. Through its 4 Cl, Mn shares an edge with 1 Ag, and corners with 3 Ag. That count leaves out Cs.", "Occupations of the d shells' natural orbitals, out of 1 for each spin, with U = 1.7 eV on Mn: Mn, majority 1.00 × 2, 0.99 × 3 and minority 0.08 × 3, 0.04 × 2.", "The band gap is direct, at Γ. The valence bands are as high at the zone-boundary point k = (0, 0, 0.5), to within 0.01 eV. Here k is in the reciprocal axes of the conventional cell."]}, "run_times": {"relaxation_and_ground_state": ["The learned potential PET-OMat, first guess at the structure, which DFT may not use (14 atoms): 13 s on 4 vCPUs (AMD EPYC).", "r²SCAN+U+rVV10 single point, 5 runs (14 atoms, 24 k-points, spin-polarised): from 16 s (light settings) to 27 s on 4 vCPUs, summing to 1.7 min.", "r²SCAN+U+rVV10 single point, 10 runs (spin-polarised): from 8 s (28 atoms, 12 k-points, light settings) to 27 s (14 atoms, 96 k-points) on 16 vCPUs, summing to 2.5 min.", "r²SCAN+U+rVV10 relaxation (14 atoms, 24 k-points, spin-polarised, 7 steps): 18 s on 16 vCPUs (Intel Xeon).", "r²SCAN+U+rVV10 single point with band energies, 2 runs (14 atoms, 96 k-points, spin-polarised): 16 s (bands at 20 k-points) and 26 s (bands at 85 k-points) on 16 vCPUs (AMD EPYC).", "Together these used 63 vCPU-minutes."]}}